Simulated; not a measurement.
{"formula": "SrF2", "space_group": "Fm-3m", "property": "the optical frequencies, with the atoms that move in each", "method": {"name": "lattice dynamics at Γ, starting from the crystal as relaxed in optB88-vdW", "program": "VASP 6.6.1", "run_in": "optB88-vdW", "as_run": ["VASP calculated the vibrations at Γ from displacements in optB88-vdW, for the relaxed crystal."], "in_general": "The harmonic frequencies at the zone centre of the primitive cell are calculated in the ground state's own method and magnetic order, for a metal or an insulator. They leave out the longitudinal shift, anharmonicity and the rest of the zone, so they can't show that a crystal is stable. Against 15 or more crystals' measurements, r²SCAN's and HSE06's highest frequency was typically 2 or 3% off, more if soft. Our DFT code gives the force constants, or VASP the forces on displaced atoms, from which our own scripts take them. The scripts impose the crystal's symmetry and the acoustic sum rule, and find the modes."}, "notes": ["VASP calculated the vibrations at Γ from displacements in optB88-vdW, for the relaxed crystal."], "structure": {"cell": {"a": 5.815}, "sites": [["Sr", "4a", 0, 0, 0], ["F", "8c", 0.25, 0.25, 0.25]], "relaxed_in": "optB88-vdW", "starting_structure": "a measured one from the Crystallography Open Database"}, "values": {"lowest_optical_vibration_at_Γ_in_cm⁻¹": 216, "highest_vibration_at_Γ_without_the_longitudinal_shift_in_cm⁻¹": 286}, "notes_on_the_results": {"notes": ["Optical vibrations at Γ in cm⁻¹, each with the element that has the largest share of its kinetic energy: 216 (×3, 70% F), 286 (×3, 100% F). In a polar crystal these are the transverse frequencies.", "Each element's frequency in cm⁻¹, if one of its atoms moved in every primitive cell, all in step, with the other atoms held, as a root mean square over sites and directions: Sr 119 and F 239. The root mean square of all the frequencies at Γ, with the three acoustic ones as zero, is 207 cm⁻¹."]}, "run_times": {"this_calculation": ["VASP, optB88-vdW forces in one displaced cell for Γ phonons, 2 runs (3 atoms, 6×6×6 k-mesh): 38 to 42 s each on 16 vCPUs (AMD EPYC)."]}}